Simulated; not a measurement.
{"formula": "EuTiO3", "space_group": "Pm-3m", "property": "the elastic constants, and the bulk, shear and Young's moduli", "method": {"name": "small strains, starting from the crystal as relaxed in r²SCAN", "program": "our DFT code", "run_in": "r²SCAN", "as_run": ["Our DFT code strained the relaxed crystal, in r²SCAN."], "in_general": "The cell is strained slightly along each independent direction, its atoms are relaxed, and the elastic constants are read from the stresses, in the ground state's own method and magnetic order. The moduli are Hill's means for a dense polycrystal at 0 K. They say how a perfect crystal gives at first, and nothing of when it yields or breaks. Our DFT code, VASP or ABINIT gives the forces and stresses, and our own scripts fit the constants to them. Outside our DFT code they also relax the atoms, and they correct VASP's stress for its cutoff.", "caveats": ["The ground state's runs didn't search the filling of the open d or f shell, so a state of lower energy, perhaps with a gap, may have been missed."]}, "notes": ["Our DFT code strained the relaxed crystal, in r²SCAN."], "structure": {"cell": {"a": 3.899}, "sites": [["Eu", "1a", 0, 0, 0], ["Ti", "1b", 0.5, 0.5, 0.5], ["O", "3c", 0, 0.5, 0.5]], "relaxed_in": "r²SCAN", "starting_structure": "a measured one from the Crystallography Open Database"}, "values": {"bulk_modulus_in_GPa": 196, "shear_modulus_in_GPa": 114, "Young's_modulus_in_GPa": 287}, "notes_on_the_results": {"notes": ["Elastic constants in GPa (atoms relaxed under strains of about 2%): C₁₁ = 365, C₁₂ = 111, C₄₄ = 107.", "A polycrystal, by Hill's mean: bulk modulus 196 GPa, shear modulus 114 GPa, Young's modulus 287 GPa, Poisson's ratio 0.26."]}, "run_times": {"this_calculation": ["Our DFT code, r²SCAN relaxation in a fixed cell for the elastic constants, 3 runs (10 atoms, 12×12×12 k-mesh, spin-polarised, 1 step): 15 s to 1.8 min each on 16 vCPUs, summing to 2.7 min."]}}